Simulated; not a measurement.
{"series": "Exchange of hydroxide, oxide or water for HSO₄⁻, and a proton, to give M(IV) with 1 × sulfate, at a net charge of 0", "what_changes": "the element M", "about": "These values are gathered from the members' own records, and the series may have further members that aren't given here. A pair of members is compared in the methods that have both. The methods disagree on it if two put it in opposite orders, each by more than any stated margin, and it's otherwise too close to tell if one is within that margin. Signs are counted likewise. A percentage is null where the mean size is within the margin. Agreement between methods doesn't show that they're right.", "quantities": [{"quantity": "log₁₀ K of exchange, with 12 outer waters", "methods_and_checks": ["Single points in def2-TZVPD and SMD water, with any CCSD(T) in a local approximation (DLPNO) and near its basis limit, on B3LYP-D4's structures and vibrations of the lowest forms that a learned potential proposed, at 25 °C. Any CCSD(T) has ωB97M-V's outer waters. All methods share their arrangements, which scatter by about 6 kJ/mol a solute, so small differences between members may be chance. We found too few measured constants of this sort to check it. As a rough guide, this is the check of our binding constants. Against 553 binding constants that were measured, or follow from measured constants, ωB97M-V's values with 12 outer waters were 2.5 powers of ten off on average (50% of their mean size), with a mean error of +1.8.", {"for": ["Ti"], "about": "The local approximation can err more for a metal's oxo ions than for other species. On seven such reactions it was within 0.04 eV of canonical CCSD(T) for four, and off by 1.0, 2.2 and 2.3 powers of ten for the rest, the last being for HMnO₄'s pKa with no outer waters, which it puts at −2.0 against the canonical −4.3 (about 50% off)."}], "members": [{"member": "Ti", "note": "[Ti(OH)₄(H₂O)₂] + HSO₄⁻ + H⁺ ⇌ [TiO(SO₄)(H₂O)₄] + H₂O.", "ωB97M-V": 10.3, "PBE0-D3(BJ)": 9.9, "r²SCAN-D4": 6.6}, {"member": "Ru", "note": "[Ru(OH)₄(H₂O)₂] + HSO₄⁻ + H⁺ ⇌ [RuO(SO₄)(H₂O)₄] + H₂O.", "ωB97M-V": 4.1, "PBE0-D3(BJ)": 2.6, "r²SCAN-D4": -0.6}, {"member": "Sn", "note": "[Sn(OH)₄(H₂O)₂] + HSO₄⁻ + H⁺ ⇌ [Sn(SO₄)(OH)₂(H₂O)₃] + H₂O.", "ωB97M-V": 4.8, "PBE0-D3(BJ)": 4.0, "r²SCAN-D4": 2.4, "CCSD(T)": 5.3}, {"member": "Hf", "note": "[Hf(OH)₄(H₂O)₂] + HSO₄⁻ + H⁺ ⇌ [Hf(SO₄)(OH)₂(H₂O)₃] + H₂O.", "ωB97M-V": 11.2, "PBE0-D3(BJ)": 10.5, "r²SCAN-D4": 8.6, "CCSD(T)": 11.4}, {"member": "Pt", "note": "[Pt(OH)₄(H₂O)₂] + HSO₄⁻ + H⁺ ⇌ [Pt(SO₄)(OH)₂(H₂O)₃] + H₂O.", "ωB97M-V": 4.3, "PBE0-D3(BJ)": 4.4, "r²SCAN-D4": 2.7, "CCSD(T)": 5.0}]}, {"quantity": "log₁₀ K of exchange, with no outer waters", "methods_and_checks": ["Single points in def2-TZVPD and SMD water, with any CCSD(T) in a local approximation (DLPNO) and near its basis limit, on B3LYP-D4's structures and vibrations of the lowest forms that a learned potential proposed, at 25 °C. Each species' form was chosen by ωB97M-V, allowing for outer waters, and so needn't be its lowest without them, or in another method. We found too few measured constants of this sort to check it. As a rough guide, this is the check of our binding constants. Against 553 binding constants that were measured, or follow from measured constants, ωB97M-V's values with no outer waters were 9.3 powers of ten off on average (185% of their mean size), with a mean error of +9.3.", {"for": ["Ti"], "about": "The local approximation can err more for a metal's oxo ions than for other species. On seven such reactions it was within 0.04 eV of canonical CCSD(T) for four, and off by 1.0, 2.2 and 2.3 powers of ten for the rest, the last being for HMnO₄'s pKa with no outer waters, which it puts at −2.0 against the canonical −4.3 (about 50% off)."}], "members": [{"member": "Ti", "note": "[Ti(OH)₄(H₂O)₂] + HSO₄⁻ + H⁺ ⇌ [TiO(SO₄)(H₂O)₄] + H₂O.", "ωB97M-V": 6.4, "PBE0-D3(BJ)": 8.8, "r²SCAN-D4": 6.2, "LC-ωPBE-D3(BJ)": 10.7}, {"member": "Ru", "note": "[Ru(OH)₄(H₂O)₂] + HSO₄⁻ + H⁺ ⇌ [RuO(SO₄)(H₂O)₄] + H₂O.", "ωB97M-V": 6.9, "PBE0-D3(BJ)": 8.9, "r²SCAN-D4": 6.3, "LC-ωPBE-D3(BJ)": 9.2}, {"member": "Sn", "note": "[Sn(OH)₄(H₂O)₂] + HSO₄⁻ + H⁺ ⇌ [Sn(SO₄)(OH)₂(H₂O)₃] + H₂O.", "ωB97M-V": 2.6, "PBE0-D3(BJ)": 6.2, "r²SCAN-D4": 4.7, "LC-ωPBE-D3(BJ)": 6.0, "CCSD(T)": 4.7}, {"member": "Hf", "note": "[Hf(OH)₄(H₂O)₂] + HSO₄⁻ + H⁺ ⇌ [Hf(SO₄)(OH)₂(H₂O)₃] + H₂O.", "ωB97M-V": 9.2, "PBE0-D3(BJ)": 12.3, "r²SCAN-D4": 10.7, "LC-ωPBE-D3(BJ)": 12.5, "CCSD(T)": 11.1}, {"member": "Pt", "note": "[Pt(OH)₄(H₂O)₂] + HSO₄⁻ + H⁺ ⇌ [Pt(SO₄)(OH)₂(H₂O)₃] + H₂O.", "ωB97M-V": 4.2, "PBE0-D3(BJ)": 7.8, "r²SCAN-D4": 6.8, "LC-ωPBE-D3(BJ)": 7.3, "CCSD(T)": 6.6}]}, {"quantity": "the product's shortest bond from the centre to that ligand, in Å", "methods_and_checks": ["B3LYP-D4 in C-PCM water, with no outer waters. Each species' form was chosen by ωB97M-V, allowing for outer waters, and so needn't be its lowest without them, or in another method."], "members": [{"member": "Ti", "note": "In [TiO(SO₄)(H₂O)₄].", "B3LYP-D4": 1.952}, {"member": "Ru", "note": "In [RuO(SO₄)(H₂O)₄].", "B3LYP-D4": 2.038}, {"member": "Sn", "note": "In [Sn(SO₄)(OH)₂(H₂O)₃].", "B3LYP-D4": 2.079}, {"member": "Hf", "note": "In [Hf(SO₄)(OH)₂(H₂O)₃].", "B3LYP-D4": 2.12}, {"member": "Pt", "note": "In [Pt(SO₄)(OH)₂(H₂O)₃].", "B3LYP-D4": 2.004}]}]}